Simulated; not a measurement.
{"formula": "LiCl", "space_group": "Fm-3m", "property": "the optical frequencies, with the atoms that move in each", "method": {"name": "lattice dynamics at Γ, starting from the crystal as relaxed in BLYP", "program": "our DFT code", "run_in": "BLYP", "as_run": ["Our DFT code calculated the vibrations at Γ by perturbation theory in BLYP, for the relaxed crystal."], "in_general": "The harmonic frequencies at the zone centre of the primitive cell are calculated in the ground state's own method and magnetic order, for a metal or an insulator. They leave out the longitudinal shift, anharmonicity and the rest of the zone, so they can't show that a crystal is stable. Against 15 or more crystals' measurements, r²SCAN's and HSE06's highest frequency was typically 2 or 3% off, more if soft. Our DFT code gives the force constants, or VASP the forces on displaced atoms, from which our own scripts take them. The scripts impose the crystal's symmetry and the acoustic sum rule, and find the modes."}, "notes": ["Our DFT code calculated the vibrations at Γ by perturbation theory in BLYP, for the relaxed crystal."], "structure": {"cell": {"a": 5.231}, "sites": [["Li", "4a", 0, 0, 0], ["Cl", "4b", 0.5, 0.5, 0.5]], "relaxed_in": "BLYP", "starting_structure": "a measured one from the Crystallography Open Database"}, "values": {"lowest_optical_vibration_at_Γ_in_cm⁻¹": 116, "highest_vibration_at_Γ_without_the_longitudinal_shift_in_cm⁻¹": 116}, "notes_on_the_results": {"notes": ["Optical vibrations at Γ in cm⁻¹: 116 (×3). Its kinetic energy is 84% Li and 16% Cl. In a polar crystal these are the transverse frequencies.", "Each element's frequency in cm⁻¹, if one of its atoms moved in every primitive cell, all in step, with the other atoms held, as a root mean square over sites and directions: Li 106 and Cl 47. That leaves out the forces between an atom and its own copies, the nearest 3.7 Å away, so an atom that moved alone could be far faster. The root mean square of all the frequencies at Γ, with the three acoustic ones as zero, is 82 cm⁻¹."]}, "run_times": {"this_calculation": ["Our DFT code, BLYP DFPT Γ-point phonons with their ground state (2 atoms, 6×6×6 k-mesh): 2 s on 4 vCPUs (Intel Xeon)."]}}